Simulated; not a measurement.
{"material": "amorphous Ti₀.₈Sc₀.₂O₁.₉ on InAs", "family": "amorphous insulators on silicon, germanium and other cubic channels", "design": {"channel": "InAs", "host": "Ti", "guest": "Sc", "share": 0.2, "nitrogen": 0}, "what": "one cell of amorphous Ti₀.₈Sc₀.₂O₁.₉", "formula": "Sc8Ti32O76", "method": "Quenched from the melt with the learned potential PET-MAD, which also gave the vibrations, and relaxed with its cell in r²SCAN (our DFT code). The gap with vibrations is from one snapshot, so its difference from the gap at rest is noisy. A gap is at Γ. It passes over one filled level for every 20 anions, and up to as many empty ones that are spread over fewer than ten atoms. The number of empty levels that are passed over is 1 in r²SCAN, 1 in HSE06, and in dielectric-dependent PBE0 0 at rest and 3 in the snapshot. So those four gaps may not all end on the same level. With no empty level passed over in each, and the same filled ones, the gaps would be 3.49, 4.72, 5.15 and 4.76 eV. Our DFT code is version 0.2.0, and VASP is version 6.6.1, in our patched build r10. PET-MAD gives forces in two ways, as the gradient of its energy and by a quicker direct prediction, which needn't agree with it. This cell was quenched with the gradient, and the glasses in the method's own check against measurements with the direct forces. The optical permittivity is from r²SCAN in VASP.", "check_against_measurements": {"summary": "This method failed its check, against internal photoemission from one group on 12 channels and photoemission from seven groups on silicon. Between channels, a change in the insulator's conduction edge over the channel's valence edge was 0.68 eV off (root mean square), where 0.5 was allowed and predicting no change gives 0.70. A change of insulator was 0.69 eV off for electrons, against 0.64, and 0.87 for holes, against 0.92. Without silica, both were about twice as far off as predicting no change. Against internal photoemission, the conduction edges of insulators other than silica lay 0.5 eV too low on silicon, on average, and 0.5 eV too high on germanium. Barriers for holes were 0.7 eV too high on average, and Al₂O₃'s and HfO₂'s on silicon 0.9 to 2.3 eV too high. Nine of the alloy channels weren't compared, SiGe among them. The channel's gap, which the barrier for electrons subtracts, is unchecked, as are the density, the permittivity and the bonds.", "properties": {}}, "caveats": ["By our own rule, a cell is partly crystallised if its cations' strongest Bragg peak is over half a perfect crystal's. Glassy ones have 0.15 to 0.4 of it, and some lie between.", "The hybrid's gaps of these glasses can miss those of real films by about 2 eV either way. Silica's is 9.9 eV against a measured 8.9 (Afanas'ev and Stesmans, 2000)."], "quench_ps": 14.1, "partly_crystallised": false, "density_g_cm3": 3.487, "optical_permittivity_zz": 4.639, "gap_ev": {"r2scan": 3.54, "hse06": 4.748, "dielectric_dependent_pbe0": 5.15, "dielectric_dependent_pbe0_with_vibrations": 4.961}, "cations": {"Sc": {"anions_around": 6.25, "median_bond_angstrom": 2.124}, "Ti": {"anions_around": 5.219, "median_bond_angstrom": 1.905}}, "largest_force_left_ev_angstrom": 0.049, "structure_from_learned_potential": {"lattice_angstrom": [[11.42, 0.0, 0.0], [0.0, 11.42, 0.0], [0.0, 0.0, 11.42]], "sites_fractional": [["O", 0.0887, 0.9292, 0.3187], ["O", 0.831, 0.3143, 0.9605], ["O", 0.0443, 0.3506, 0.3862], ["O", 0.2777, 0.2615, 0.8115], ["Ti", 0.552, 0.5584, 0.1939], ["Ti", 0.8929, 0.395, 0.3438], ["Sc", 0.5644, 0.5281, 0.9104], ["Ti", 0.0759, 0.9447, 0.4992], ["O", 0.999, 0.1536, 0.2173], ["O", 0.7192, 0.2108, 0.7532], ["O", 0.3293, 0.0842, 0.6173], ["Ti", 0.4234, 0.338, 0.8031], ["O", 0.5682, 0.6764, 0.8232], ["O", 0.6415, 0.4799, 0.0787], ["Sc", 0.9526, 0.9175, 0.1972], ["Ti", 0.4057, 0.1554, 0.011], ["Sc", 0.2501, 0.0821, 0.772], ["O", 0.0976, 0.9263, 0.0879], ["O", 0.795, 0.6745, 0.57], ["Ti", 0.1563, 0.2199, 0.1777], ["O", 0.5333, 0.8979, 0.2232], ["Ti", 0.0189, 0.2138, 0.4799], ["O", 0.0366, 0.5121, 0.57], ["Ti", 0.608, 0.2743, 0.6281], ["O", 0.0264, 0.2724, 0.6212], ["O", 0.6819, 0.9868, 0.8913], ["Ti", 0.3104, 0.476, 0.1313], ["O", 0.446, 0.422, 0.2209], ["O", 0.3937, 0.2911, 0.4134], ["O", 0.2183, 0.3593, 0.2294], ["O", 0.4748, 0.1029, 0.1382], ["O", 0.8535, 0.2535, 0.4149], ["O", 0.476, 0.2847, 0.9458], ["Ti", 0.2088, 0.9398, 0.21], ["O", 0.4458, 0.7925, 0.5071], ["O", 0.6872, 0.7363, 0.3892], ["O", 0.6495, 0.8535, 0.7187], ["O", 0.2098, 0.9265, 0.8541], ["O", 0.1084, 0.6615, 0.9749], ["Ti", 0.5298, 0.0582, 0.2894], ["Ti", 0.7603, 0.3553, 0.811], ["Ti", 0.3076, 0.2287, 0.5277], ["O", 0.9968, 0.53, 0.2739], ["Ti", 0.253, 0.5734, 0.8796], ["O", 0.0068, 0.8406, 0.8842], ["O", 0.8267, 0.42, 0.6822], ["O", 0.4461, 0.6558, 0.2871], ["O", 0.5718, 0.5948, 0.5632], ["Ti", 0.9009, 0.2126, 0.1036], ["O", 0.4116, 0.8767, 0.7159], ["Ti", 0.3464, 0.7235, 0.3917], ["Ti", 0.0185, 0.9918, 0.8024], ["Ti", 0.5316, 0.3467, 0.3555], ["O", 0.9568, 0.0605, 0.4749], ["O", 0.6125, 0.3648, 0.5017], ["O", 0.4512, 0.2631, 0.6556], ["O", 0.7682, 0.9415, 0.5469], ["O", 0.8813, 0.0181, 0.7497], ["Ti", 0.6513, 0.8152, 0.875], ["Sc", 0.7708, 0.093, 0.4415], ["O", 0.9866, 0.8215, 0.5206], ["Ti", 0.684, 0.8367, 0.2496], ["O", 0.8276, 0.4959, 0.4521], ["Ti", 0.1134, 0.4098, 0.6678], ["O", 0.7427, 0.5019, 0.8924], ["O", 0.8472, 0.8643, 0.3284], ["O", 0.6295, 0.4968, 0.3236], ["O", 0.2549, 0.2065, 0.0408], ["Ti", 0.1383, 0.2794, 0.9153], ["O", 0.1868, 0.5439, 0.7495], ["O", 0.238, 0.4433, 0.9913], ["O", 0.102, 0.9926, 0.6637], ["Ti", 0.7636, 0.0278, 0.0249], ["Ti", 0.3746, 0.9426, 0.5413], ["O", 0.2381, 0.8881, 0.4952], ["O", 0.849, 0.3659, 0.1846], ["Sc", 0.7164, 0.0258, 0.7089], ["O", 0.0613, 0.3744, 0.8225], ["O", 0.4363, 0.0257, 0.4155], ["O", 0.2476, 0.6127, 0.4314], ["O", 0.6493, 0.1297, 0.5663], ["Ti", 0.039, 0.6103, 0.1392], ["Sc", 0.5324, 0.7368, 0.6572], ["Ti", 0.681, 0.5876, 0.4574], ["Sc", 0.1524, 0.4895, 0.3506], ["Ti", 0.9346, 0.6891, 0.9004], ["Ti", 0.8265, 0.8151, 0.4809], ["O", 0.4288, 0.5851, 0.0649], ["O", 0.3918, 0.0485, 0.8891], ["O", 0.3, 0.868, 0.0587], ["O", 0.2049, 0.5811, 0.1904], ["Ti", 0.381, 0.8767, 0.8736], ["O", 0.095, 0.1318, 0.855], ["O", 0.3009, 0.7288, 0.8841], ["Ti", 0.891, 0.5506, 0.6191], ["O", 0.5949, 0.3881, 0.7755], ["O", 0.9135, 0.0685, 0.0055], ["O", 0.1748, 0.1651, 0.4611], ["O", 0.5941, 0.2125, 0.3146], ["O", 0.2414, 0.362, 0.5857], ["Sc", 0.4374, 0.779, 0.1369], ["O", 0.9157, 0.565, 0.0324], ["O", 0.3994, 0.4936, 0.8315], ["O", 0.7883, 0.7513, 0.9202], ["O", 0.7769, 0.9016, 0.1232], ["Ti", 0.1609, 0.8248, 0.9693], ["O", 0.6257, 0.7074, 0.1612], ["O", 0.2409, 0.0918, 0.229], ["Ti", 0.7972, 0.4517, 0.0413], ["O", 0.3075, 0.827, 0.2729], ["O", 0.7477, 0.1528, 0.1185], ["O", 0.0513, 0.2842, 0.0541], ["O", 0.6773, 0.0029, 0.3253], ["O", 0.9902, 0.7475, 0.1686], ["O", 0.5102, 0.8404, 0.9668], ["O", 0.9344, 0.625, 0.7623]]}, "structure_after_r2scan": {"lattice_angstrom": [[11.592, -0.021, -0.093], [-0.021, 11.301, -0.023], [-0.093, -0.023, 11.298]], "sites_fractional": [["O", 0.0889, 0.9265, 0.3187], ["O", 0.8329, 0.3153, 0.9576], ["O", 0.0438, 0.3471, 0.3818], ["O", 0.273, 0.2658, 0.8078], ["Ti", 0.5536, 0.557, 0.192], ["Ti", 0.8944, 0.3957, 0.3431], ["Sc", 0.5628, 0.5229, 0.9108], ["Ti", 0.0763, 0.9437, 0.4978], ["O", 0.0015, 0.1509, 0.2184], ["O", 0.713, 0.2092, 0.7557], ["O", 0.3251, 0.0855, 0.6175], ["Ti", 0.419, 0.3382, 0.8004], ["O", 0.5679, 0.6749, 0.8269], ["O", 0.6425, 0.4768, 0.0783], ["Sc", 0.9546, 0.9194, 0.1959], ["Ti", 0.4016, 0.1598, 0.0136], ["Sc", 0.2431, 0.0843, 0.7704], ["O", 0.1001, 0.9287, 0.0878], ["O", 0.7975, 0.6741, 0.5724], ["Ti", 0.157, 0.2208, 0.1818], ["O", 0.5332, 0.8957, 0.2233], ["Ti", 0.0211, 0.211, 0.4775], ["O", 0.0366, 0.5111, 0.5663], ["Ti", 0.6022, 0.2712, 0.629], ["O", 0.0322, 0.2706, 0.6211], ["O", 0.6783, 0.9879, 0.8913], ["Ti", 0.3112, 0.4764, 0.135], ["O", 0.4479, 0.4177, 0.2186], ["O", 0.3969, 0.2847, 0.4103], ["O", 0.221, 0.3606, 0.2352], ["O", 0.4718, 0.1047, 0.1408], ["O", 0.8548, 0.254, 0.415], ["O", 0.4715, 0.2885, 0.947], ["Ti", 0.2093, 0.9382, 0.2114], ["O", 0.4435, 0.7915, 0.5085], ["O", 0.6889, 0.737, 0.39], ["O", 0.6478, 0.8508, 0.7179], ["O", 0.208, 0.9262, 0.8518], ["O", 0.1101, 0.6605, 0.9718], ["Ti", 0.5284, 0.054, 0.2913], ["Ti", 0.7587, 0.3555, 0.8091], ["Ti", 0.3062, 0.2284, 0.5231], ["O", 0.0004, 0.5327, 0.2751], ["Ti", 0.2521, 0.5744, 0.8778], ["O", 0.0067, 0.8424, 0.8851], ["O", 0.8275, 0.4185, 0.681], ["O", 0.4473, 0.6522, 0.2876], ["O", 0.5754, 0.5959, 0.5643], ["Ti", 0.9051, 0.2124, 0.104], ["O", 0.411, 0.8778, 0.7174], ["Ti", 0.3491, 0.719, 0.3916], ["Ti", 0.0162, 0.9948, 0.8034], ["Ti", 0.5326, 0.3437, 0.3551], ["O", 0.9565, 0.0581, 0.4712], ["O", 0.6115, 0.3652, 0.5044], ["O", 0.4463, 0.2641, 0.6526], ["O", 0.7728, 0.9425, 0.5482], ["O", 0.8791, 0.0223, 0.7539], ["Ti", 0.6498, 0.8151, 0.8768], ["Sc", 0.7705, 0.0949, 0.4409], ["O", 0.9878, 0.8191, 0.5212], ["Ti", 0.6858, 0.8376, 0.25], ["O", 0.8285, 0.4973, 0.4502], ["Ti", 0.1176, 0.4112, 0.6643], ["O", 0.7402, 0.5032, 0.8908], ["O", 0.8491, 0.8618, 0.3264], ["O", 0.6293, 0.4954, 0.3243], ["O", 0.2538, 0.2108, 0.0438], ["Ti", 0.1383, 0.2857, 0.9176], ["O", 0.1925, 0.5484, 0.7409], ["O", 0.238, 0.4443, 0.9925], ["O", 0.0985, 0.9971, 0.6644], ["Ti", 0.7649, 0.029, 0.0243], ["Ti", 0.3722, 0.9418, 0.5444], ["O", 0.2363, 0.8885, 0.4983], ["O", 0.851, 0.3668, 0.1832], ["Sc", 0.7154, 0.024, 0.7081], ["O", 0.0648, 0.3819, 0.8216], ["O", 0.4364, 0.0237, 0.4175], ["O", 0.2526, 0.6083, 0.4362], ["O", 0.6474, 0.1274, 0.5648], ["Ti", 0.0424, 0.6095, 0.1386], ["Sc", 0.5285, 0.7346, 0.66], ["Ti", 0.6826, 0.5873, 0.459], ["Sc", 0.1525, 0.4886, 0.3569], ["Ti", 0.9337, 0.6912, 0.9026], ["Ti", 0.8297, 0.8147, 0.4818], ["O", 0.4286, 0.5846, 0.065], ["O", 0.3847, 0.0527, 0.8901], ["O", 0.2995, 0.8694, 0.0592], ["O", 0.2061, 0.5825, 0.1925], ["Ti", 0.3794, 0.8801, 0.876], ["O", 0.0939, 0.1352, 0.8586], ["O", 0.3002, 0.7294, 0.8851], ["Ti", 0.8934, 0.5496, 0.6191], ["O", 0.5917, 0.3864, 0.7755], ["O", 0.9144, 0.067, 0.0083], ["O", 0.1731, 0.1604, 0.4572], ["O", 0.5975, 0.2088, 0.318], ["O", 0.2401, 0.3665, 0.5721], ["Sc", 0.4354, 0.7771, 0.1364], ["O", 0.9181, 0.5642, 0.0306], ["O", 0.3977, 0.4948, 0.8299], ["O", 0.7887, 0.7533, 0.9184], ["O", 0.7764, 0.9019, 0.1223], ["Ti", 0.1617, 0.825, 0.9679], ["O", 0.6241, 0.7058, 0.1597], ["O", 0.2414, 0.0918, 0.2317], ["Ti", 0.7975, 0.4532, 0.0393], ["O", 0.3083, 0.824, 0.2733], ["O", 0.7526, 0.1544, 0.1202], ["O", 0.0524, 0.2872, 0.0571], ["O", 0.6774, 0.9997, 0.326], ["O", 0.9912, 0.7488, 0.1606], ["O", 0.5078, 0.8425, 0.9674], ["O", 0.9372, 0.6242, 0.7638]]}, "run_times": ["r²SCAN and HSE06 on the channel's crystal in our DFT code (8 atoms): 52 s on 16 vCPUs (AMD EPYC).", "melt and quench of the insulator on the channel with PET-MAD, 10 runs (245 atoms): 967 to 2,155 s each on 16 vCPUs (AMD EPYC).", "r²SCAN relaxation of the stack in our DFT code, 10 runs (245 atoms): 308 to 577 s each on 16 vCPUs (AMD EPYC, Intel Xeon).", "melt, quench and vibrations of the glass with PET-MAD, on its energy's gradient, 6 runs (116 atoms): 4,211 to 4,891 s each on 4 vCPUs (AMD EPYC).", "r²SCAN relaxation of the glass in our DFT code, 6 runs (116 atoms): 177 to 601 s each on 16 vCPUs (AMD EPYC, Intel Xeon).", "levels of the glass in our DFT code, once with HSE06 and twice with dielectric-dependent PBE0, 6 runs (116 atoms): 321 to 1,067 s each on 16 vCPUs (AMD EPYC, Intel Xeon)."]}